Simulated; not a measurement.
{"material": "amorphous SiO₂/largely crystalline HfO₂ with an oxide layer of 75% Ca and 25% Ra", "family": "dipole layers between amorphous silica and largely crystalline hafnia", "design": {"dopant": "Ca", "codopant": "Ra", "share": 25}, "added_cations_1e14_per_cm2": {"Ca": 5.44, "Ra": 1.81}, "method": "Learned potentials made this structure. NEP89 quenched the two films, and PET-MAD relaxed them, and then, with every mass set to 25 u, melted the middle of the stack at 5000 K, held it at 3200 K for 4.5 ps, cooled it to 1400 K in 9 ps and then to 100 K, and relaxed it. r²SCAN at 500 eV (PAW, Γ point, dipole correction) then relaxed it for up to 12 steps, towards 0.12 eV/Å. Atoms tagged 0 stayed where the potentials put them, and those tagged 2 moved as one body. The undoped stacks' and crystalline oxides' values were calculated beforehand in the DFT code, with the same PAW files. A threshold shift is the vacuum step of a blank, which is the same stack with a layer of HfO₂, less this stack's.", "check_against_measurements": "This method missed its check: for six elements, differences between mean shifts were 0.32 V off, where 0.25 was allowed and predicting no change gives 0.44. That supports a large change's direction, and not its size. The other quantities are unchecked. No measured shift was compared for Ca. No measured shift was compared for Ra.", "limits": "There is no silicon channel, gate metal or fixed charge, and the layer was put at the interface by hand. The potentials have no explicit long-range electrostatics. PET-MAD's energies favour large dipoles more than r²SCAN's do, so it probably exaggerates differences between layers. The slab's free faces can set its gap. The melt's height is fixed by an assumed volume for each oxide, which the added thickness mostly repeats.", "note": "This is one small glass. Its step scatters from glass to glass by 0.6 to 1.2 V, depending on the layer, so only the mean of many is a prediction. A state's shares are as the DFT code divides it among the atoms, and another division would give other shares.", "zero_of_the_shifts": "The blank only adds HfO₂ to HfO₂, which should shift nothing, yet its vacuum step lies 0.26 ± 0.05 V from that of the stack with no layer, for an unknown cause. So the zero of these shifts is unsure by about that much, and those from the blank were mostly more negative than the measured ones.", "threshold_shift_of_all_cells_V": {"mean": -1.107, "standard_error": 0.083, "cells": 127, "mean_from_the_stack_with_no_layer": -0.846}, "r2SCAN": {"vacuum_step_hafnia_less_silica_eV": -0.13, "slab_gap_eV": 3.828, "highest_filled_state_shares": {"O": 0.95, "Si": 0.0, "Hf": 0.05, "Ca": 0.0, "Ra": 0.0}, "lowest_empty_state_shares": {"O": 0.62, "Si": 0.09, "Hf": 0.11, "Ca": 0.16, "Ra": 0.02}, "threshold_shift_V": -1.209, "largest_force_left_eV_per_angstrom": 0.076, "dopants": {"Ca": {"effective_coordination_number": 4.2, "oxygen_bond_angstrom": 2.284, "share_of_its_oxygens_on_Si": 0.56, "share_of_its_oxygens_on_Hf": 0.56}, "Ra": {"effective_coordination_number": 6.02, "oxygen_bond_angstrom": 2.825, "share_of_its_oxygens_on_Si": 0.0, "share_of_its_oxygens_on_Hf": 1.0}}, "Si_O_Si_bridges": 42, "oxygens_on_one_Si": 12, "O_O_bonds": 0}, "structure_from_the_learned_potentials": {"cell_angstrom": [10.5, 10.5, 30.0], "elements": "O Si O O O O Si O O O Si O O O Si O O Si O Si O Si O O O Si O Si Si O Si Si O O O O Si O O O O O Si O O O O O Si Si Si Si O O O O O O O O Si O O Si Si Si O O Si O Si O Hf O O O Hf Hf Hf O O O Hf Hf O O O Hf Hf O O Hf O O O O Hf O O Hf Hf Hf O O O O O O Hf O Hf O O O O O Hf O Hf Hf O Hf O Hf O O O O O O Hf O Hf O O O O O Hf Hf O O O O Ca Ra O O Ca O O Ra Ca Ca O Ca Ca O O O", "tags": "1010111101100101101110101000101111011100001000010010101001000001011011002222222111221221121211111221122211222111212121212121212122112212121112111111111111111111", "positions_angstrom": [[6.389, 1.901, 11.512], [9.276, 6.598, 9.216], [3.992, 0.726, 11.374], [2.996, 5.014, 5.499], [6.537, 9.856, 10.798], [8.376, 4.451, 12.594], [9.293, 10.495, 12.52], [1.463, 6.176, 15.38], [1.563, 6.036, 7.23], [8.839, 6.319, 10.776], [1.142, 10.081, 12.525], [9.256, 2.443, 7.784], [2.486, 1.594, 9.224], [3.692, 7.443, 10.937], [8.118, 1.306, 7.673], [10.274, 9.176, 12.326], [3.567, 5.137, 12.292], [5.619, 5.34, 8.77], [4.83, 8.271, 14.187], [2.902, 0.398, 10.232], [8.046, 10.288, 13.473], [3.418, 9.474, 7.753], [2.103, 3.072, 11.477], [8.483, 7.932, 8.698], [2.487, 5.17, 9.966], [4.455, 5.193, 6.202], [5.246, 6.572, 5.84], [1.819, 4.564, 6.567], [5.286, 6.751, 14.523], [4.248, 5.209, 7.86], [5.065, 1.397, 12.344], [1.344, 4.116, 10.416], [2.178, 3.885, 14.067], [10.112, 8.16, 15.253], [0.328, 7.123, 9.163], [6.026, 6.058, 13.259], [10.378, 6.621, 14.963], [0.286, 4.793, 11.409], [0.644, 3.569, 9.071], [4.739, 2.2, 7.916], [10.146, 8.079, 6.789], [4.772, 8.794, 7.178], [9.476, 5.47, 12.049], [6.522, 4.073, 8.251], [7.016, 1.912, 6.639], [3.622, 9.763, 9.356], [6.17, 6.789, 8.298], [3.982, 5.785, 15.026], [5.922, 2.996, 7.16], [5.887, 7.631, 6.925], [7.266, 0.719, 10.598], [8.675, 8.676, 7.272], [9.992, 6.255, 13.416], [8.685, 10.321, 7.321], [2.332, 9.807, 13.537], [0.257, 4.085, 6.464], [2.465, 3.141, 7.088], [8.798, 0.748, 11.175], [2.119, 8.528, 7.606], [7.323, 1.287, 9.087], [10.026, 3.853, 7.917], [3.101, 0.407, 7.02], [5.366, 3.873, 5.9], [3.633, 5.907, 10.846], [0.922, 7.451, 7.669], [2.612, 4.963, 15.274], [4.391, 2.811, 12.887], [9.201, 5.213, 8.317], [3.013, 3.677, 12.671], [5.153, 5.284, 10.307], [3.167, 1.871, 7.768], [7.318, 8.254, 6.435], [9.605, 2.378, 22.971], [8.25, 9.382, 24.432], [3.0, 5.878, 24.442], [8.25, 5.877, 24.433], [9.618, 5.876, 22.964], [6.949, 4.125, 24.07], [9.618, 9.379, 22.963], [8.926, 5.851, 20.21], [5.236, 0.471, 16.088], [2.177, 8.075, 19.526], [1.703, 7.627, 24.071], [6.955, 7.628, 24.063], [4.348, 5.838, 20.879], [8.192, 0.642, 22.481], [5.8, 2.38, 24.499], [9.307, 5.644, 18.074], [8.07, 7.638, 20.249], [2.942, 4.12, 22.49], [7.425, 9.514, 16.377], [1.695, 0.63, 24.078], [9.436, 5.715, 15.954], [4.212, 9.536, 20.834], [8.876, 7.71, 18.346], [6.194, 8.012, 19.633], [3.773, 9.939, 15.048], [0.548, 2.378, 24.501], [5.471, 4.125, 22.686], [9.4, 9.436, 16.67], [3.61, 2.068, 17.218], [4.366, 5.878, 22.969], [0.222, 4.125, 22.688], [5.81, 5.883, 24.491], [0.749, 8.84, 17.523], [9.805, 2.47, 20.734], [2.954, 7.63, 22.487], [5.47, 0.632, 22.687], [4.354, 2.379, 22.978], [9.353, 0.656, 15.731], [3.253, 0.747, 20.321], [0.774, 5.973, 18.148], [5.811, 9.376, 24.493], [7.274, 1.393, 18.475], [5.481, 7.629, 22.675], [5.355, 3.105, 17.362], [6.948, 0.631, 24.07], [7.371, 2.539, 15.302], [4.365, 9.38, 22.971], [2.146, 7.414, 17.494], [2.991, 2.381, 24.459], [4.212, 7.605, 20.104], [8.192, 4.119, 22.482], [10.481, 1.879, 19.046], [0.558, 5.881, 24.495], [1.279, 0.352, 20.111], [2.999, 9.381, 24.443], [9.543, 3.323, 17.903], [0.222, 0.632, 22.688], [2.941, 0.642, 22.492], [7.098, 0.51, 15.065], [9.783, 0.098, 18.432], [1.697, 4.125, 24.078], [8.242, 2.38, 24.45], [1.609, 10.383, 11.011], [0.232, 7.628, 22.678], [0.158, 0.875, 13.065], [8.205, 7.63, 22.477], [0.454, 9.212, 19.484], [7.454, 2.857, 17.267], [1.998, 2.35, 18.626], [0.558, 9.375, 24.494], [3.853, 6.681, 18.321], [3.242, 8.657, 16.386], [5.175, 8.679, 11.924], [2.033, 4.599, 20.138], [4.08, 0.613, 18.523], [2.823, 4.067, 16.579], [6.023, 10.017, 18.09], [2.648, 1.125, 15.728], [4.214, 2.384, 20.852], [6.83, 3.19, 20.445], [6.282, 4.272, 11.967], [0.615, 1.822, 15.056], [9.428, 9.034, 20.767], [5.228, 5.36, 17.249], [7.695, 5.082, 14.684], [5.368, 0.407, 13.561], [7.392, 4.8, 17.89], [6.305, 6.525, 15.746]]}, "structure_after_r2SCAN": {"cell_angstrom": [10.5, 10.5, 30.0], "elements": "O Si O O O O Si O O O Si O O O Si O O Si O Si O Si O O O Si O Si Si O Si Si O O O O Si O O O O O Si O O O O O Si Si Si Si O O O O O O O O Si O O Si Si Si O O Si O Si O Hf O O O Hf Hf Hf O O O Hf Hf O O O Hf Hf O O Hf O O O O Hf O O Hf Hf Hf O O O O O O Hf O Hf O O O O O Hf O Hf Hf O Hf O Hf O O O O O O Hf O Hf O O O O O Hf Hf O O O O Ca Ra O O Ca O O Ra Ca Ca O Ca Ca O O O", "tags": "1010111101100101101110101000101111011100001000010010101001000001011011002222222111221221121211111221122211222111212121212121212122112212121112111111111111111111", "positions_angstrom": [[6.349, 1.829, 11.508], [9.276, 6.598, 9.216], [3.923, 0.742, 11.385], [2.996, 5.014, 5.499], [6.446, 9.811, 10.708], [8.279, 4.393, 12.536], [9.227, 10.355, 12.524], [1.357, 6.036, 15.33], [1.563, 6.036, 7.23], [8.82, 6.303, 10.764], [1.091, 10.015, 12.499], [9.256, 2.443, 7.784], [2.486, 1.594, 9.224], [3.752, 7.421, 11.027], [8.118, 1.306, 7.673], [10.247, 9.073, 12.286], [3.601, 5.032, 12.272], [5.619, 5.34, 8.77], [4.748, 8.192, 14.204], [2.873, 0.377, 10.236], [7.993, 10.092, 13.482], [3.418, 9.474, 7.753], [2.09, 3.043, 11.449], [8.483, 7.932, 8.698], [2.448, 5.202, 10.007], [4.455, 5.193, 6.202], [5.246, 6.572, 5.84], [1.819, 4.564, 6.567], [5.19, 6.662, 14.484], [4.248, 5.209, 7.86], [5.038, 1.302, 12.362], [1.321, 4.115, 10.436], [2.136, 3.779, 14.036], [10.046, 8.036, 15.338], [0.328, 7.123, 9.163], [5.977, 6.091, 13.177], [10.286, 6.508, 14.999], [0.233, 4.747, 11.43], [0.644, 3.569, 9.071], [4.739, 2.2, 7.916], [10.146, 8.079, 6.789], [4.772, 8.794, 7.178], [9.402, 5.418, 12.047], [6.522, 4.073, 8.251], [7.016, 1.912, 6.639], [3.622, 9.763, 9.356], [6.17, 6.789, 8.298], [3.887, 5.69, 14.902], [5.922, 2.996, 7.16], [5.887, 7.631, 6.925], [7.21, 0.662, 10.582], [8.675, 8.676, 7.272], [9.852, 6.18, 13.442], [8.685, 10.321, 7.321], [2.253, 9.786, 13.549], [0.257, 4.085, 6.464], [2.465, 3.141, 7.088], [8.728, 0.617, 11.183], [2.119, 8.528, 7.606], [7.323, 1.287, 9.087], [10.026, 3.853, 7.917], [3.101, 0.407, 7.02], [5.366, 3.873, 5.9], [3.632, 5.891, 10.881], [0.922, 7.451, 7.669], [2.529, 4.882, 15.232], [4.378, 2.728, 12.918], [9.201, 5.213, 8.317], [3.004, 3.593, 12.667], [5.138, 5.267, 10.293], [3.167, 1.871, 7.768], [7.318, 8.254, 6.435], [9.454, 2.195, 23.09], [8.099, 9.198, 24.55], [2.849, 5.694, 24.56], [8.099, 5.694, 24.552], [9.467, 5.693, 23.083], [6.798, 3.942, 24.189], [9.467, 9.196, 23.081], [8.7, 5.66, 20.212], [5.198, 0.197, 16.085], [2.065, 7.977, 19.642], [1.552, 7.444, 24.19], [6.804, 7.445, 24.181], [4.243, 5.666, 20.979], [8.041, 0.458, 22.6], [5.649, 2.196, 24.618], [9.166, 5.479, 18.115], [7.975, 7.498, 20.3], [2.791, 3.937, 22.609], [7.368, 9.379, 16.465], [1.544, 0.446, 24.197], [9.354, 5.576, 15.968], [4.133, 9.354, 20.946], [8.782, 7.589, 18.425], [6.094, 7.863, 19.724], [3.667, 9.781, 15.112], [0.397, 2.195, 24.619], [5.32, 3.942, 22.805], [9.327, 9.304, 16.771], [3.34, 2.019, 17.338], [4.215, 5.695, 23.087], [0.071, 3.942, 22.807], [5.659, 5.7, 24.61], [0.668, 8.763, 17.649], [9.685, 2.339, 20.821], [2.803, 7.447, 22.606], [5.319, 0.449, 22.805], [4.203, 2.196, 23.096], [9.314, 0.497, 15.768], [3.174, 0.532, 20.457], [0.643, 5.851, 18.175], [5.66, 9.193, 24.611], [7.142, 1.321, 18.546], [5.33, 7.446, 22.793], [5.143, 2.996, 17.497], [6.798, 0.447, 24.189], [7.24, 2.361, 15.369], [4.214, 9.196, 23.089], [2.009, 7.295, 17.644], [2.84, 2.198, 24.578], [4.126, 7.43, 20.2], [8.042, 3.936, 22.601], [10.236, 1.784, 19.096], [0.408, 5.698, 24.614], [1.191, 0.322, 20.135], [2.848, 9.198, 24.561], [9.295, 3.266, 18.01], [0.071, 0.449, 22.806], [2.79, 0.458, 22.611], [7.034, 0.333, 15.104], [9.605, -0.043, 18.547], [1.546, 3.942, 24.196], [8.091, 2.196, 24.569], [1.567, 10.349, 10.99], [0.082, 7.445, 22.797], [0.066, 0.775, 13.047], [8.054, 7.447, 22.596], [0.35, 9.155, 19.597], [7.213, 2.772, 17.323], [1.666, 2.336, 18.484], [0.407, 9.192, 24.613], [3.757, 6.585, 18.403], [3.048, 8.471, 16.368], [5.425, 8.455, 12.013], [1.884, 4.427, 20.259], [3.874, 0.525, 18.581], [2.777, 4.047, 16.563], [5.918, 9.95, 18.172], [2.596, 1.022, 15.789], [4.043, 2.204, 20.948], [6.648, 3.303, 20.508], [6.182, 4.196, 11.976], [0.564, 1.632, 15.082], [9.357, 8.855, 20.887], [5.042, 5.256, 17.222], [7.632, 5.011, 14.697], [5.364, 0.298, 13.548], [7.212, 4.762, 17.796], [6.184, 6.381, 15.705]]}, "run_times": ["melt and quench of 2 cells with the learned potential PET-MAD, 64 runs (160 atoms): 3,443 to 6,582 s each on 4 vCPUs (AMD EPYC, Intel Xeon).", "r²SCAN relaxation, 127 runs (160 atoms): 231 to 2,718 s each on 16 vCPUs (AMD EPYC, Intel Xeon).", "HSE06 single point, 4 runs (160 atoms): 812 to 946 s each on 16 vCPUs (Intel Xeon)."]}